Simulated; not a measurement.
{"formula": "PtCuAl", "space_group": "C2/m", "property": "optical response and colour of a metal", "method": {"name": "r²SCAN", "program": "dft", "known_error": "In our tests on 21 metals, its reflectance near 633 nm missed the measured one by 4 percentage points in the median, but by 19 to 28 in copper, TiN and AuAl₂, and in an earlier test by 38 in VN."}, "notes": ["The spectrum is that of independent particles, without local fields or spin–orbit coupling. The free electrons' damping isn't calculated, but taken as 0.1 eV. The transitions between bands are smeared by 0.1 eV, and their lifetimes, which would smooth peaks and dips, are left out.", "A reflectance is a flat surface's at normal incidence, and the colour is that of its mirror reflection in daylight. They and ε are means over polarisations. The film is free-standing and has that mean ε, and the sunlight is AM1.5G. The sphere is far smaller than the wavelength, and a value for a range is a mean over photon energy.", "r²SCAN puts the filled d bands of Cu too high, so any transitions from them begin too low, in a true metal by some tenths of an eV.", "The lowest plasmon is taken as the first energy at which ε₁ rises through zero with an ε₂ under 2, or under 5 if that zero is sharp. The strongest peak of energy loss can lie far higher. Over 8 eV ε₁ often grazes zero, so the plasmon can be many eV wide, and another zero could have counted. Its energy hasn't been tested against measurement."], "structure": {"cell": {"a": 8.147, "b": 3.907, "c": 5.261, "beta": 103.59}, "sites": [["Pt", "4i", 0.33, 0, 0.2002], ["Cu", "2a", 0, 0, 0], ["Cu", "2c", 0, 0, 0.5], ["Al", "4i", 0.342, 0, 0.6932]], "relaxed_in": "r²SCAN", "starting_structure": "a calculated one from the Alexandria database"}, "values": {"unscreened_plasma_energy_of_free_electrons_eV": 6.92, "least_unscreened_plasma_energy_over_polarisations_eV": 6.44, "polarisation_of_plasmon_and_onset": "in the direction in which the crystal conducts best", "lowest_plasmon_eV": 18.92, "interband_onset_eV": null, "reflectance_percent": {"450 nm": 48, "550 nm": 51, "633 nm": 65, "650 nm": 67}, "permittivity_at_633_nm": {"ε1": -8.8, "ε2": 10}, "interband_ε2": {"0.5 eV": 50, "0.75 eV": 40, "1 eV": 28, "1.25 eV": 19, "1.5 eV": 15, "2 eV": 9.3, "3 eV": 11, "5 eV": 6.6}, "plasmonic_quality_−ε1/ε2_at_633_nm": 0.88, "colour_CIELAB": {"L*": 78, "a*": 8, "b*": 6, "C*": 10}, "sunlight_absorbed_by_an_opaque_piece_percent": 31, "daylight_through_a_10_nm_film_percent": 39, "width_of_hyperbolic_range_eV": 0.0, "absorption_of_a_small_sphere_in_water_um2_per_um3": {"400 to 700 nm": 22, "700 to 1350 nm": 4.1}, "mean_interband_ε2_from_800_to_2500_nm": 29}, "ground_state": {"method": "r²SCAN", "program": "dft", "energy_above_hull_meV_per_atom": 56, "magnetic_order": "none"}, "notes_on_the_results": {"notes": ["The free electrons' plasma energy is 6.92 eV (7.7 at 4° from a, 6.6 along b and 6.4 nearly perpendicular to the ab plane). The plasmon is given for light polarised in the direction in which the crystal conducts best. That polarisation's ε₁ first rises through zero at 5.24 eV, but with an ε₂ of 5.9 that is too damped to count as a plasmon. The lowest zero that is sharp, or has little loss, is the plasmon at 18.92 eV.", "Up to 8 eV, the mean ε₂ of the transitions between bands has a local peak of 11 at 2.8 eV. For light polarised in the direction in which the crystal conducts best, the ε₂ of the transitions between bands is already over 1 at 0.3 eV, the lowest energy that is looked at, so no onset is given. A clear window, in which it stays under 1 just above the plasmon, is looked for only where the plasmon lies under 5 eV.", "At 633 nm, by axis, ε is −14 + 10i at 29° from a, −6.7 + 8.3i at 43° from c and −6.1 + 12i along b. Depending on the polarisation, the reflectance runs from 58 to 75%, a contrast of 17 points.", "The absorption of a small sphere of it in water has no strong, clear peak between 0.5 and 5 eV, but rises to 62 μm² per μm³ by 5 eV. The sphere's plasmon needs ε₁ near −3.5 and a small ε₂.", "From 5.92 eV to 8 eV, the highest that is looked at, ε₁ is negative for one polarisation and positive for another, and that is the widest of several such stretches. But to count as hyperbolic it has to be larger in size than ε₂ in both, and no such range is 0.05 eV wide. Within that stretch it comes nearest at 7.80 eV, where ε is −0.48 + 4.4i at 32° from a and 0.45 + 4.8i along b."]}, "run_times": {"this_property": ["r²SCAN single point with independent-particle optics (6 atoms, 810 k-points, 78 bands, k·p interpolation between the k-points): 97 s on 4 vCPUs (AMD EPYC)."]}}